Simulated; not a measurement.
{"property": "adsorption energy", "adsorbate": "HF", "adsorbate_name": "hydrogen fluoride", "adsorbate_formula": "HF", "surface": "bare CoSi₂(111), ending in a Si–Co–Si trilayer", "series": ["Adsorption of the hydrides of C, N, O and F on bare CoSi₂(111), ending in a Si–Co–Si trilayer, changing the element", "Adsorption of the hydrogen halides on bare CoSi₂(111), ending in a Si–Co–Si trilayer, changing the halogen", "Adsorption of fluorinating gases on bare CoSi₂(111), ending in a Si–Co–Si trilayer, changing the gas", "Adsorption of HF on bare silicides and aluminides, changing the compound"], "definition": "The energy of the slab with one adsorbate, less those of the relaxed clean slab and the free adsorbate, so that a negative one means binding. It has no zero-point, thermal or spin–orbit term.", "method": "Plane-wave PAW DFT in our DFT code, with a dipole correction and Gaussian smearing of 0.2 eV, extrapolated to none. r²SCAN+rVV10 relaxed the slabs at a cutoff of 570 eV with a shifted 3×3 mesh. rev-vdW-DF2 and vdW-DF2 each relaxed the lowest structure and its references again, with no search of its own (so a looser form may be lower in it) and with the slab scaled to its own lattice, at 510 eV (570 for vdW-DF2). VASP 6.6.1 repeated the main single points at 600 eV, from two starts of the spins and with a free moment. Its slabs had real-space projectors, and each of their starts began with a rough run in RPBE. The free adsorbate is in a box, at Γ with 0.01 eV of smearing. Our DFT code's cutoffs are the middle of a smooth edge, and its single points have its search for lower electronic states. The slab's runs have no spin.", "slab": "The slab was cut from the bulk crystal, with 3 Si–Co–Si trilayers. The lowest is held at the bulk's places. Its cell has 54 Si and 27 Co, and one adsorbate on one side, which is 0.91 per nm².", "search": "The learned potential PET-MAD with D3 and another learned potential proposed poses from 208 starts and 24 further moves. DFT took a few steps in 10 trials, and went on to relax 3. The search was for the whole molecule, and didn't look for its reactions, whose products may lie much lower. Starts were put in contact, so a barrier may lie between the gas and a structure here.", "known_errors": "This sort of face wasn't checked against measurements. On others r²SCAN+rVV10 mostly bound small adsorbates too strongly, with mean errors of 23% for atoms, radicals and CO on bare metals, 31% for other molecules there and 41% on bare conducting compounds. Against the RPA on its own structures, on Cu, Ru, Mo and TiN, r²SCAN+rVV10 bound molecules more strongly by 0.42 eV on average (44%, in 38 cases), and atoms and radicals by 0.45 eV (12%, in 17). rev-vdW-DF2 did so by 21% and 13%. In 70 random cases, two searches that were at least as thorough as this one differed by over 0.05 eV in five (by up to 1.2 eV, or about 50%), and in a sixth only one of them found a minimum with the molecule whole. So a lower structure is missed in a few per cent or more. In 25 cases, 1.3 to 2 times the area moved the energy by 0.02 eV on average (1%), and 0.19 at most. On ten metallic faces two more held layers moved CO's and O's energies by 0.06 eV on average (2%), and by 0.13 at most.", "adsorption_energy_eV": {"r²SCAN+rVV10": -0.23, "rev-vdW-DF2": -0.21, "vdW-DF2": -0.19, "r²SCAN+rVV10 in VASP": -0.23}, "agreement": "The 3 functionals agree on the sign. They span 0.04 eV, or 17% of r²SCAN+rVV10's value.", "in_r²SCAN+rVV10": {"geometry": {"about": "A bond here is a distance within 0.4 Å of the sum of two covalent radii, or 0.3 Å with H.", "binding": "No atom of it is within bonding distance of the surface, and it has no ordinary hydrogen bond.", "pair_that_comes_nearest_to_a_bond_ang": {"adsorbate H to surface Co": 2.56}, "height_of_its_lowest_F_over_the_outermost_Si_ang": 2.85, "its_most_changed_bonds_free_and_adsorbed_ang": {"F–H": [[0.921, 0.936]]}, "largest_move_in_the_slab_but_for_H_ang": {"Co": 0.02}, "shortest_distance_to_its_periodic_images_ang": 11.26}, "parts_of_the_energy_eV": {"straining_the_slab": 0.0, "straining_the_adsorbate": 0.02, "joining_the_two_in_those_shapes": -0.25}, "rVV10's_term_within_the_whole_eV": -0.06, "bader_charges_e": {"net_on_the_adsorbate's_atoms": -0.08}, "dipole_of_the_free_adsorbate_debye": 1.79, "work_function_clean_and_covered_eV": [5.33, 5.91], "d_band_centre_of_the_clean_site_from_the_fermi_level_eV": {"Co": -1.27}, "vibrations": {"about": "Harmonic and unscaled. The slab is fixed. Modes against the surface are rough, and those under 100 cm⁻¹ aren't listed.", "free_per_cm": [4092], "adsorbed_per_cm": [3720, 338, 336], "change_of_zero_point_energy_on_adsorption_eV": 0.03}, "structure": {"about": "In Å, from the slab's nearest atom, with z along the outward normal.", "cell_ang": [[11.259, 0.0, 0.0], [-5.629, 9.75, 0.0], [0.0, 0.0, 25.0]], "adsorbate": ["F -0.01 -0.02 3.50", "H 0.00 -0.01 2.56"], "nearest_atoms_of_the_slab": ["Co 0.00 0.00 0.00", "Si 1.87 -1.08 0.64", "Si -1.88 -1.08 0.64", "Si 0.00 2.17 0.65", "Si 0.00 -2.17 -0.81", "Si -1.87 1.08 -0.81", "Si 1.88 1.08 -0.81", "Co -1.88 -3.25 -0.02", "Co 1.88 -3.25 -0.02", "Co -3.75 0.00 -0.02"]}}, "as_the_other_functionals_relaxed_it": {"rev-vdW-DF2": {"lattice_longer_by_percent": 0.8, "distance_from_its_H_to_Co_ang": 2.56}, "vdW-DF2": {"lattice_longer_by_percent": 3.1, "distance_from_its_H_to_Co_ang": 2.77}}, "orbital_levels_from_the_vacuum_eV": {"about": "An empty level within 1.2 eV of the vacuum is left out.", "r²SCAN+rVV10": {"free_adsorbate": {"highest_filled": -10.07}}}, "runs_below": "They are those on the slab with its adsorbate, and any that ran out of memory. The references' had like inputs, and are left out with their warnings. The first steps were stopped after six on purpose, which our DFT code can call a failure.", "run_times": ["relaxations with a learned potential, and not DFT (83 atoms): 36 s on one shared H100.", "search for poses with the learned potential PET-MAD-S 1.6.0 and D3 (83 atoms): 760 s on 16 vCPUs (Intel Xeon).", "r²SCAN+rVV10 first steps from several poses in our DFT code, 3 runs (83 atoms): 694 to 990 s each on 8 vCPUs (AMD EPYC, Intel Xeon).", "r²SCAN+rVV10 relaxation in our DFT code, 2 runs (83 atoms): 83 to 509 s each on 8 vCPUs (AMD EPYC).", "r²SCAN+rVV10 forces at displaced structures, for vibrations, in our DFT code (83 atoms): 1,050 s on 8 vCPUs (AMD EPYC).", "r²SCAN+rVV10 single point in our DFT code, 2 runs (83 atoms): 256 to 395 s each on 8 vCPUs (AMD EPYC).", "rev-vdW-DF2 relaxation in our DFT code (83 atoms): 152 s on 8 vCPUs (AMD EPYC).", "rev-vdW-DF2 single point in our DFT code (83 atoms): 91 s on 8 vCPUs (AMD EPYC).", "vdW-DF2 relaxation in our DFT code (83 atoms): 404 s on 8 vCPUs (Intel Xeon).", "vdW-DF2 single point in our DFT code (83 atoms): 98 s on 8 vCPUs (Intel Xeon)."]}